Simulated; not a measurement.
{"formula": "Na2C2O4", "space_group": "P2_1/c", "property": "band gap under pressure", "method": {"name": "r²SCAN, from cells of slightly less and more volume with the shape and atoms relaxed, at 0 K", "program": "dft", "known_error": "In our tests of r²SCAN on nine mostly stiff crystals without moments, the gap's dE/d ln V was on average 1.0 eV from the measured one and its dE/dP 7 meV per GPa, though a soft crystal's error per GPa can be many times that."}, "notes": ["The remaining notes are on the crystal's structure and ground state.", "The gap in r²SCAN is typically 20 to 30% too narrow, by our tests."], "caution": "The crystal's structure or ground state is in some doubt; see the notes after the results.", "values": {"gap_slope_with_pressure_meV_per_GPa": -45.0, "gap_slope_with_log_volume_eV": 1.76, "least_direct_gap_slope_with_log_volume_eV": 1.62, "hydrostatic_bulk_modulus_GPa": 39.2}, "structure": {"cell": {"a": 3.435, "b": 5.245, "c": 10.347, "beta": 92.44}, "sites": [["Na", "4e", 0.2005, 0.0565, 0.1439], ["C", "4e", 0.3851, 0.0429, 0.4361], ["O", "4e", 0.2752, 0.2292, 0.9301], ["O", "4e", 0.3276, 0.6224, 0.8496]], "relaxed_in": "r²SCAN", "starting_structure": "a measured one from the Crystallography Open Database"}, "ground_state": {"method": "r²SCAN", "program": "dft", "energy_above_hull_meV_per_atom": 22, "band_gap_eV": 3.86, "magnetic_order": "none"}, "notes_on_the_results": {"notes": ["With 2% less and more volume (steps of 0.02 in ln V), and the shape and atoms relaxed, the pressure changes by +0.82 and −0.75 GPa, which is a bulk modulus of 39.2 GPa. Each 1% of volume changes a by 0.52%, b by 0.11% and c by 0.39%, and the angles too.", "The r²SCAN gap changes by −36 meV when squeezed and by +34 meV when stretched, so dE/d ln V is 1.76 eV and dE/dP is −45.0 meV per GPa.", "The least direct gap changes by −33 meV when squeezed and by +32 meV when stretched, so its dE/d ln V is 1.62 eV and its dE/dP is −41.4 meV per GPa.", "The remaining notes are on the crystal's structure and ground state.", "Learned potentials relaxed some other structures of this formula and put them higher, and DFT didn't calculate them, so one may still be lower."]}, "run_times": {"this_property": ["r²SCAN relaxation in a fixed cell, 7 runs (16 atoms, 216 k-points): from 11 s (1 step) to 20 s (4 steps) on 16 vCPUs (AMD EPYC), summing to 1.8 min.", "r²SCAN single point with band energies, 3 runs (16 atoms, bands at 37 k-points): from 9 s to 11 s (both of those: 56 k-points) on 4 vCPUs (AMD EPYC), summing to 31 s.", "Together these used 30 vCPU-minutes."]}}